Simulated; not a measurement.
{"formula": "Ba5SrMg6", "space_group": "Immm", "property": "Bader charges", "method": {"name": "r²SCAN, with Bader's analysis of the density", "program": "our DFT code", "known_error": "In our tests on over 100 crystals, our DFT code's and VASP's mean charges of an element differed by 0.01 e in the median, and by about 0.3 e at most, in perchlorates, where our DFT code's match a calculation with all the electrons."}, "notes": ["A Bader charge is not an oxidation state: in a salt it's usually smaller, and in an alloy it also counts how the atoms share the space.", "Our own script averages the atoms' charges, and gives any maximum of the density on a bond between two like atoms of a non-metal or metalloid to those atoms.", "Electrons between the atoms, as in an electride, count as an atom's unless the density has a maximum there."], "structure": {"cell": {"a": 6.157, "b": 8.662, "c": 18.491}, "sites": [["Ba", "2a", 0, 0, 0], ["Ba", "4i", 0, 0, 0.3296], ["Ba", "4j", 0.5, 0, 0.1648], ["Sr", "2d", 0.5, 0, 0.5], ["Mg", "4h", 0, 0.2337, 0.5], ["Mg", "8l", 0, 0.258, 0.1633]], "relaxed_in": "r²SCAN", "starting_structure": "a calculated one from the Alexandria database"}, "values": {"mean_charges_e": {"Ba": 0.9, "Sr": 1.14, "Mg": -0.94}, "mean_basin_volumes_Å3": {"Ba": 36.5, "Sr": 26.8, "Mg": 47.3}}, "ground_state": {"method": "r²SCAN", "program": "our DFT code", "energy_above_hull_meV_per_atom": 31, "magnetic_order": "none"}, "run_times": {"this_property": ["Our DFT code, r²SCAN single point with Bader charges (12 atoms, 200 k-points): 13 s on 16 vCPUs (AMD EPYC)."]}}